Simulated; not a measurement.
{"formula": "SrHf15O31", "space_group": "P1", "property": "band gap under pressure", "method": {"name": "r²SCAN, from cells of slightly less and more volume with the shape and atoms relaxed, at 0 K", "program": "dft", "known_error": "In our tests of r²SCAN on nine mostly stiff crystals without moments, the gap's dE/d ln V was on average 1.0 eV from the measured one and its dE/dP 7 meV per GPa, though a soft crystal's error per GPa can be many times that."}, "notes": ["The slopes leave out spin–orbit coupling, which can change them.", "The remaining notes are on the crystal's structure and ground state.", "The gap in r²SCAN is typically 20 to 30% too narrow, by our tests."], "values": {"gap_slope_with_pressure_meV_per_GPa": null, "gap_slope_with_log_volume_eV": null, "least_direct_gap_slope_with_log_volume_eV": null, "hydrostatic_bulk_modulus_GPa": null}, "structure": {"cell": {"a": 6.851, "b": 7.955, "c": 10.365, "alpha": 90.05, "beta": 90.13, "gamma": 92.01}, "sites": [["Sr", "1a", 0.001, 0.0013, -0.0016], ["Hf", "1a", 0.0034, 0.0113, 0.5029], ["Hf", "1a", 0.0167, 0.443, 0.4629], ["Hf", "1a", 0.0172, 0.4473, 0.9665], ["Hf", "1a", 0.2492, 0.7626, 0.7147], ["Hf", "1a", 0.2622, 0.197, 0.2518], ["Hf", "1a", 0.2687, 0.1976, 0.7559], ["Hf", "1a", 0.2762, 0.758, 0.2232], ["Hf", "1a", 0.4928, 0.5069, 0.5105], ["Hf", "1a", 0.5, 0.5141, 0.0007], ["Hf", "1a", 0.5124, 0.9444, 0.9618], ["Hf", "1a", 0.5205, 0.9523, 0.4665], ["Hf", "1a", 0.7464, 0.2577, 0.2114], ["Hf", "1a", 0.7491, 0.6757, 0.2657], ["Hf", "1a", 0.7551, 0.2618, 0.7155], ["Hf", "1a", 0.7658, 0.6906, 0.7516], ["O", "1a", 0.0386, 0.6345, 0.3113], ["O", "1a", 0.0437, 0.2635, 0.1207], ["O", "1a", 0.0465, 0.6241, 0.8206], ["O", "1a", 0.0511, 0.2423, 0.6054], ["O", "1a", 0.2068, 0.6084, 0.07], ["O", "1a", 0.2145, 0.585, 0.5687], ["O", "1a", 0.2177, 0.9601, 0.3604], ["O", "1a", 0.2497, 0.967, 0.8481], ["O", "1a", 0.2932, 0.3792, 0.3924], ["O", "1a", 0.2964, 0.9766, 0.1198], ["O", "1a", 0.2961, 0.9936, 0.6005], ["O", "1a", 0.2979, 0.3695, 0.9039], ["O", "1a", 0.4514, 0.7003, 0.8575], ["O", "1a", 0.4643, 0.3425, 0.1496], ["O", "1a", 0.4675, 0.335, 0.6486], ["O", "1a", 0.4764, 0.712, 0.363], ["O", "1a", 0.5429, 0.1312, 0.3309], ["O", "1a", 0.5431, 0.7386, 0.6131], ["O", "1a", 0.5504, 0.736, 0.1199], ["O", "1a", 0.5591, 0.1332, 0.8294], ["O", "1a", 0.6946, 0.0745, 0.088], ["O", "1a", 0.7172, 0.463, 0.3674], ["O", "1a", 0.7211, 0.0821, 0.5746], ["O", "1a", 0.7218, 0.4656, 0.8645], ["O", "1a", 0.7632, 0.8519, 0.8936], ["O", "1a", 0.7919, 0.4977, 0.1078], ["O", "1a", 0.795, 0.4867, 0.6045], ["O", "1a", 0.7995, 0.8773, 0.3844], ["O", "1a", 0.9664, 0.8358, 0.6448], ["O", "1a", 0.968, 0.2137, 0.357], ["O", "1a", 0.9809, 0.2311, 0.8448]], "relaxed_in": "r²SCAN", "starting_structure": "a calculated one from the Open Quantum Materials Database"}, "ground_state": {"method": "r²SCAN", "program": "dft", "energy_above_hull_meV_per_atom": 69, "band_gap_eV": 3.74, "band_gap_with_spin_orbit_eV": 3.74, "magnetic_order": "none"}, "notes_on_the_results": {"notes": ["Under pressure the structure rearranges, with atoms moving by up to 0.16 Å, so the numbers that follow may be far off, and don't count as results. With 2% less and more volume (steps of 0.02 in ln V), and the shape and atoms relaxed, the pressure changes by +3.90 and −3.81 GPa, which is a bulk modulus of 193 GPa. Each 1% of volume changes a by 0.36%, b by 0.46% and c by 0.18%, and the angles too. The r²SCAN gap changes by −5 meV when squeezed and by +16 meV when stretched. Those make no single slope. The squeezed side alone gives a dE/d ln V of 0.23 eV and the stretched side 0.80, and neither counts as a result. The least direct gap is given no slope, since the cell folds the bands of a smaller one."]}, "run_times": {"this_property": ["r²SCAN relaxation in a fixed cell, 11 runs (47 atoms, 72 k-points): from 2.0 min (3 steps) to 8.1 min (6 steps) on 16 vCPUs, summing to 64 min.", "r²SCAN single point with band energies, 3 runs (47 atoms, 18 k-points, bands at 49 k-points): 1.8 to 2.1 min each on 16 vCPUs (Intel Xeon), summing to 5.8 min.", "Together these used 19 vCPU-hours."]}}